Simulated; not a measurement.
{"formula": "LaCoGa4", "space_group": "Pmma", "property": "Bader charges", "method": {"name": "r²SCAN, with Bader's analysis of the density", "program": "our DFT code", "known_error": "In our tests on over 100 crystals, our DFT code's and VASP's mean charges of an element differed by 0.01 e in the median, and by about 0.3 e at most, in perchlorates, where our DFT code's match a calculation with all the electrons."}, "notes": ["Sites are numbered by element in the order of the structure's list, and are given only where an element's atoms differ by 0.05 e or more.", "A Bader charge is not an oxidation state: in a salt it's usually smaller, and in an alloy it also counts how the atoms share the space.", "Our own script averages the atoms' charges, and gives any maximum of the density on a bond between two like atoms of a non-metal or metalloid to those atoms.", "Electrons between the atoms, as in an electride, count as an atom's unless the density has a maximum there.", "The remaining notes are on the crystal's structure and ground state.", "r²SCAN puts the magnetic metals Cr, Fe and Co too low in energy beside many of their compounds, so one that has been made can seem unstable, most of all where that element is among its competing phases."], "structure": {"cell": {"a": 7.562, "b": 4.046, "c": 7.009}, "sites": [["La", "2e", 0.25, 0, 0.3846], ["Co", "2e", 0.25, 0, 0.8177], ["Ga", "2a", 0, 0, 0], ["Ga", "2f", 0.25, 0.5, 0.0483], ["Ga", "4j", 0.0711, 0.5, 0.7061]], "relaxed_in": "r²SCAN", "starting_structure": "a calculated one from the Alexandria database"}, "values": {"mean_charges_e": {"La": 1.37, "Co": -0.64, "Ga": -0.18}, "charges_of_unlike_sites_e": {"Ga1": 0.06, "Ga2": -0.18, "Ga3": -0.3}, "mean_basin_volumes_Å3": {"La": 22.3, "Co": 14.4, "Ga": 17.6}}, "ground_state": {"method": "r²SCAN", "program": "our DFT code", "energy_above_hull_meV_per_atom": 42, "magnetic_order": "none"}, "run_times": {"this_property": ["Our DFT code, r²SCAN single point with Bader charges (12 atoms, 450 k-points): 39 s on 16 vCPUs (Intel Xeon)."]}}